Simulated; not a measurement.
{"formula": "Ru5ZnAl6", "space_group": "Immm", "property": "orbital make-up of the electronic states", "method": {"name": "r²SCAN, with Löwdin's projections of the states", "program": "our DFT code", "known_error": "In our tests on 61 crystals, our DFT code and VASP agreed within 0.05 eV on a centre and 1 point on a share nine times in ten, but another choice of orbitals often changes a share by 10 to 60% of itself, and typically moves a centre by 0.1 eV, or by 0.3 for an early metal's d and 0.7 for a metal's p."}, "notes": ["Our DFT code projects the states on free atoms' orbitals, made orthogonal by Löwdin's method, and our own script averages over energy, so counts and shares are approximate.", "A shell's centre is the mean energy of the middle 80% of its filled states, over all its element's atoms, and its marks are the means around their 10% and 90% points. Its count includes its share of the bonds, so a formally empty shell has one too.", "In our tests against measurement (in arXiv:1505.05245 and arXiv:2007.11150), r²SCAN put the d states of Zn and Cd 1.6 to 3.2 eV too high.", "Energies are from the Fermi level, and states are counted down to −12 eV, or −17 for Zn 3d and Al 3p. A shell may have gaps between its marks, so its centre is a mean and needn't be a level. Weight in a distant band can pull a mark far out, and the centre too.", "Densities of states are of both spins, and are converged to about 5%, except beside narrow peaks and in dips. Those at the Fermi level are averaged over about 0.1 eV, so beside a steep edge they take in its tail.", "The rest of the states lies in shells that aren't named, such as most elements' outer s, or in no orbital, as between the atoms. Most metals' empty p shells aren't projected on, so their neighbours' counts and shares take in part of that weight."], "values": {"filled_shells": {"Ru 4d": {"electrons_per_atom": 7.7, "centre_eV": -2.24, "lower_mark_eV": -4.9, "upper_mark_eV": -0.7}, "Zn 3d": {"electrons_per_atom": 9.9, "centre_eV": -7.82, "lower_mark_eV": -8.0, "upper_mark_eV": -7.3}, "Al 3p": {"electrons_per_atom": 2.1, "centre_eV": -3.98, "lower_mark_eV": -7.6, "upper_mark_eV": -1.2}}, "states_at_the_fermi_level_per_eV_per_atom": 0.22, "mean_states_per_eV_per_atom_in_ranges_from_the_fermi_level": {"−1.5 to 0 eV": 0.97, "−0.3 to 0 eV": 0.33, "0 to 0.3 eV": 0.19, "0 to 1.5 eV": 0.24}, "shares_at_the_fermi_level_percent": {"Ru 4d": 65, "Al 3p": 24, "the rest": 11}, "states_at_the_fermi_level_per_eV_per_atom_of_its_element": {"Ru 4d": 0.34, "Zn 3d": 0.008, "Al 3p": 0.11}}, "structure": {"cell": {"a": 4.201, "b": 6.132, "c": 12.476}, "sites": [["Ru", "2a", 0, 0, 0], ["Ru", "4i", 0, 0, 0.3504], ["Ru", "4j", 0.5, 0, 0.1705], ["Zn", "2d", 0.5, 0, 0.5], ["Al", "4h", 0, 0.2786, 0.5], ["Al", "8l", 0, 0.2359, 0.1736]], "relaxed_in": "r²SCAN", "starting_structure": "a calculated one from the Alexandria database"}, "ground_state": {"method": "r²SCAN", "program": "our DFT code", "energy_above_hull_meV_per_atom": 0, "magnetic_order": "none"}, "notes_on_the_results": {"notes": ["Within 1.5 eV of the Fermi level the density of states, per eV and atom and averaged over about 0.1 eV, is highest (1.39) at −1.20 eV. It stays above half of that from −2.08 to −0.48 eV, which reaches beyond those 1.5 eV. Within 1.5 eV of the Fermi level it is lowest (0.14) at +0.65 eV."]}, "run_times": {"this_property": ["Our DFT code, r²SCAN single point with density of states (12 atoms, 9×9×9 k-mesh, 17×17×17 k-mesh for the density of states): 47 s on 16 vCPUs (AMD EPYC)."]}}